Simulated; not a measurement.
{"formula": "ScPd2Al3", "space_group": "P6/mmm", "property": "plasma frequency and Fermi velocity", "method": {"name": "r²SCAN", "program": "The DFT code and BoltzTraP2 26.3.1", "known_error": "In our tests on 28 metals, its plasma frequencies missed the measured ones by 13% in the median and were mostly too high, most of all in the magnets Fe and FeSn, at 1.7 and 2.6 times the measured."}, "notes": ["BoltzTraP2 interpolated the bands from 189 irreducible k-points. The sums over the Fermi surface are at 300 K, without spin–orbit coupling. The plasma frequency is Drude's, unscreened. All electrons are taken to have one mean free path λ, which isn't calculated. Correlations that make electrons heavier are left out."], "values": {"plasma_frequency_eV": 5.08, "rms_fermi_velocity_1e5_m_per_s": 6.58, "resistivity_times_mean_free_path_1e-16_ohm_m2": 13.7, "lowest_plasma_frequency_eV": 4.78, "highest_plasma_frequency_eV": 5.62, "resistivity_times_mean_free_path_along_best_axis_1e-16_ohm_m2": 12.2, "resistivity_times_mean_free_path_along_worst_axis_1e-16_ohm_m2": 14.6}, "structure": {"cell": {"a": 5.246, "c": 4.177}, "sites": [["Sc", "1a", 0, 0, 0], ["Pd", "2c", "1/3", "2/3", 0], ["Al", "3g", 0.5, 0, 0.5]], "relaxed_in": "r²SCAN", "starting_structure": "a calculated one from the Alexandria database"}, "ground_state": {"method": "r²SCAN", "program": "dft", "energy_above_hull_meV_per_atom": 47, "magnetic_order": "none"}, "notes_on_the_results": {"notes": ["The plasma frequency is 4.78 eV in the ab plane and 5.62 along c, with a root mean square of 5.08. On their own k-mesh, these sums have 0.38 states per eV and atom at the Fermi level.", "The resistivity times λ is 14.6 × 10⁻¹⁶ Ω m² in the ab plane and 12.2 along c, with a harmonic mean of 13.7."]}, "run_times": {"this_property": ["r²SCAN single point with band energies, 3 runs (6 atoms, 640 k-points): from 11 s (bands at 72 k-points) to 15 s (bands at 320 k-points) on 4 vCPUs (AMD EPYC), summing to 39 s.", "BoltzTraP2, band interpolation and Boltzmann transport, 2 runs (6 atoms, 5 bands): 9 s (189 irreducible k-points) and 10 s (72 irreducible k-points) on 4 vCPUs (AMD EPYC).", "Together these used 3.9 vCPU-minutes."]}}